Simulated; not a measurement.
{"formula": "Sn4Sb3Se", "space_group": "Cmmm", "property": "Mössbauer parameters", "of": {"nucleus": "121Sb"}, "method": {"name": "r²SCAN+rVV10", "program": "dft", "known_error": "In our tests its isomer shifts missed 16 measured ones by 0.5 mm/s on average, and its quadrupole couplings missed 83 measured ones of various elements, three of them Sb's, by 10% in the median."}, "notes": ["The parameters are for atoms at rest. Velocities are for the γ ray of 37.13 keV. The coupling is eQVzz, for the ground level's tabulated quadrupole moment Q of −543 mb (Stone, IAEA, INDC(NDS)-0833, 2021). A site's number counts its element's sites in the structure's order.", "The isomer shift is against InSb, from the density at the nucleus by a straight line that is fitted to the measured shifts of 16 sites. In our tests that line put InSb itself at +0.47 mm/s, and not at zero. How well it ranks similar crystals hasn't been tested.", "Spin–orbit coupling is left out, which can move the gradients at and beside Sn and Sb. In our tests it moved some heavy elements' by next to nothing, and Bi's in Bi₂Se₃ by over half."], "caution": "Some of these results are doubtful; see the notes after them.", "structure": {"cell": {"a": 8.582, "b": 12.158, "c": 4.273}, "sites": [["Sn", "4g", 0.2483, 0, 0], ["Sn", "4j", 0, 0.2512, 0.5], ["Sb", "2c", 0.5, 0, 0.5], ["Sb", "4e", 0.25, 0.25, 0], ["Se", "2d", 0, 0, 0.5]], "relaxed_in": "r²SCAN+rVV10", "starting_structure": "a calculated one from the Alexandria database"}, "values": {"sites": {"Sb1": {"isomer_shift_mm_per_s": -0.48, "quadrupole_coupling_mm_per_s": -1.31, "Vzz_1e21_V_per_m2": 2.99, "asymmetry": 0.4, "Vzz_axis": "along a"}, "Sb2": {"isomer_shift_mm_per_s": -1.23, "quadrupole_coupling_mm_per_s": null}}, "mean_isomer_shift_mm_per_s": -0.98}, "ground_state": {"method": "r²SCAN+rVV10", "program": "dft", "energy_above_hull_meV_per_atom": 38, "magnetic_order": "none"}, "notes_on_the_results": {"notes": ["At Sb1, a coarser mesh of k-points changes the quadrupole coupling by 0.12 mm/s.", "At Sb2 the quadrupole coupling comes out as 0.88 mm/s in size. That isn't given as a value, since a coarser mesh of k-points changes it by 0.63 mm/s.", "By Löwdin's projections, Sb1's valence shell holds 1.62 s and 3.49 p electrons, of which the p orbital along the axis of Vzz holds 1.14 electrons, and the two across it 1.17 each on average. These counts move charge from anions to cations, so they compare only between sites with like neighbours, and to about 0.03 electron. In our tests an imbalance of under 0.2 electron followed the gradient poorly. In a few test crystals an s electron was worth about −19 mm/s of shift, and a p electron +1."]}, "run_times": {"this_property": ["r²SCAN+rVV10 single point with electric field gradients, 2 runs (8 atoms): 23 s (1,920 k-points) and 34 s (864 k-points) on 16 vCPUs (AMD EPYC).", "r²SCAN+rVV10 single point (8 atoms, 384 k-points): 46 s on 4 vCPUs (Intel Xeon).", "Together these used 18 vCPU-minutes."]}}